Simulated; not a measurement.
{"formula": "Rb2Zr(AsO4)2", "space_group": "P-3", "property": "band gap", "method": {"name": "HSE06, without phonons or spin–orbit coupling, but for the values that name the coupling", "program": "dft"}, "notes": ["HSE06's band edges were sought on its k-mesh, at points where the ground state's bands lie at or near their edges, and where its own levels pointed to a narrower gap. So a place that symmetry doesn't fix is usually taken from those bands, and is only rough.", "Coordinates of k are in the reciprocal axes of the conventional cell."], "values": {"band_gap_eV": 6.13, "gap_type": "indirect", "valence_top_at": "near k = (0.18, −0.09, 0.37)", "conduction_bottom_at": "Γ", "least_direct_gap_eV": 6.16, "least_direct_gap_at": "Γ", "band_gap_with_spin_orbit_eV": 6.13}, "structure": {"cell": {"a": 5.373, "c": 9.581}, "sites": [["Rb", "2d", "1/3", "2/3", 0.3516], ["Zr", "1a", 0, 0, 0], ["As", "2d", "1/3", "2/3", 0.8149], ["O", "2d", "1/3", "2/3", 0.6414], ["O", "6g", 0.0683, 0.3448, 0.8733]], "relaxed_in": "r²SCAN", "starting_structure": "a calculated one, made by putting other elements into a structure from the Materials Project or the Crystallography Open Database and relaxing it with the learned potential PET-OMat"}, "ground_state": {"method": "r²SCAN", "program": "dft", "energy_above_hull_meV_per_atom": 0, "band_gap_eV": 5.02, "magnetic_order": "none"}, "notes_on_the_results": {"notes": ["Spin–orbit coupling doesn't change the gap in r²SCAN on this structure, and so is taken not to change HSE06's."], "on_the_method": {"known_error": "In our tests on 19 crystals other than halides to which it gave over 6 eV, HSE06 missed the measured gap, mostly an edge of absorption, by 0.65 eV on average, and was usually too narrow."}}, "run_times": {"this_property": ["HSE06 single point with band energies (13 atoms, 32 k-points, bands at 2 k-points): 12 s on 16 vCPUs (AMD EPYC).", "r²SCAN+SOC single point with band energies (13 atoms, 48 k-points, with a search for the band edges over many further k-points): 19 s on 16 vCPUs (Intel Xeon).", "Together these used 8.3 vCPU-minutes.", "Of these, the runs added for a study of the band edges with spin–orbit coupling (methods run: r²SCAN+SOC) used 5.1 vCPU-minutes.", "A calculation may also rest on runs that weren't added for it."]}}